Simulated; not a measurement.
{"material": "amorphous Al₄₉Zr₂₀K₁₇B₁₄ oxide", "nominal_atomic_percent": {"Al": 20.16, "B": 5.76, "K": 7.0, "O": 58.85, "Zr": 8.23}, "how_its_cells_were_made": "The learned potential PET-MAD-S 1.6 cooled 6 melts of about 100 atoms (starting temperature 3500 to 4500 K) at 96 to 120 K/ps, with its pressure corrected to DFT's, to 45% of their starting temperature, and then to 300 K in a few ps. VASP, in r²SCAN+rVV10 without spin, then relaxed each glass's atoms and volume at 0 K. Springs kept the hot anions from pairing. So fast a quench leaves more disorder than a real glass has, and the composition may really crystallise or unmix.", "cell": "Number 5 of 6. One cell's values scatter about the glass's.", "atoms_in_the_cell": {"Al": 21, "B": 6, "K": 7, "O": 60, "Zr": 8}, "structure": {"method": "A learned potential's quench, last relaxed in r²SCAN+rVV10 by our DFT code.", "cubic_cell_side_angstrom": 11.241, "positions_angstrom": {"Al": [[4.96, 5.72, 2.68], [2.18, 2.95, 9.21], [10.76, 8.94, 1.57], [2.52, 10.28, 1.94], [6.55, 2.39, 6.55], [10.69, 4.63, 5.62], [8.64, 5.92, 3.57], [7.72, 7.21, 8.58], [10.7, 1.19, 9.55], [2.28, 0.07, 10.13], [6.68, 3.44, 3.79], [9.69, 0.98, 1.21], [4.57, 3.96, 7.97], [7.85, 8.85, 4.58], [2.12, 0.81, 4.68], [11.08, 5.38, 8.65], [3.82, 1.07, 7.39], [8.1, 10.22, 1.65], [4.91, 7.95, 7.55], [11.23, 7.03, 3.59], [6.91, 2.2, 0.76]], "B": [[4.84, 2.76, 10.31], [1.56, 3.28, 4.42], [11.23, 1.89, 3.42], [5.29, 9.39, 5.54], [4.29, 8.53, 3.3], [9.38, 2.66, 7.28]], "K": [[9.14, 0.5, 4.9], [7.57, 10.58, 8.11], [4.95, 9.27, 10.83], [2.91, 5.95, 5.52], [3.33, 2.57, 1.8], [10.65, 4.24, 0.97], [5.55, 0.43, 3.39]], "O": [[5.71, 3.95, 6.66], [4.09, 7.18, 3.45], [3.46, 11.23, 8.77], [2.99, 7.15, 11.04], [7.59, 6.23, 10.09], [5.44, 1.85, 11.11], [0.94, 6.29, 2.35], [6.04, 6.51, 1.57], [10.34, 8.21, 0.02], [7.57, 7.1, 4.39], [3.84, 9.01, 2.09], [10.21, 1.98, 8.09], [1.27, 9.05, 1.81], [8.76, 5.8, 1.86], [0.76, 3.05, 3.26], [5.44, 4.76, 4.05], [7.61, 5.81, 7.49], [10.02, 8.05, 2.87], [3.26, 2.73, 7.79], [9.78, 3.24, 6.13], [5.59, 3.5, 9.36], [3.25, 8.01, 8.24], [7.99, 2.72, 7.64], [4.77, 9.34, 4.25], [1.11, 4.2, 5.29], [9.27, 8.04, 8.35], [2.79, 0.02, 3.32], [0.48, 9.24, 7.33], [2.8, 11.2, 0.49], [2.66, 2.51, 4.62], [5.19, 6.91, 6.2], [6.61, 9.46, 5.74], [4.41, 9.44, 6.61], [5.52, 1.16, 7.17], [10.09, 1.78, 2.7], [10.11, 10.79, 9.46], [1.28, 1.45, 9.53], [7.46, 8.97, 0.63], [3.86, 5.48, 8.27], [9.29, 8.97, 5.57], [1.33, 4.5, 9.16], [7.66, 9.99, 3.29], [10.2, 5.79, 4.37], [0.78, 7.63, 5.03], [7.87, 0.72, 1.13], [0.38, 0.97, 4.36], [10.39, 1.78, 11.14], [6.27, 8.19, 8.59], [3.51, 5.26, 1.87], [6.33, 2.84, 2.24], [1.52, 9.82, 9.56], [9.89, 10.48, 1.5], [7.91, 4.54, 4.37], [6.86, 2.1, 4.89], [3.48, 3.0, 10.39], [0.57, 6.97, 9.05], [7.84, 3.31, 11.02], [10.78, 5.76, 6.96], [9.73, 4.61, 9.35], [2.62, 0.24, 6.31]], "Zr": [[2.62, 7.03, 1.74], [10.79, 8.95, 9.5], [10.62, 7.87, 6.42], [7.83, 4.24, 9.35], [2.38, 9.78, 7.63], [6.6, 5.67, 5.73], [2.5, 6.41, 9.34], [7.7, 6.99, 0.73]]}}, "density": {"method": "The volume that VASP's r²SCAN+rVV10 gave after the learned potential's quench.", "known_error": "It was 4% from the measured density (root mean square) in 45 oxide glasses and dense films.", "g_per_cm3": 3.03}, "thermal_conductivity": {"method": "Calculated by the harmonic theory of Allen and Feldman, in r²SCAN+rVV10 without spin, by our plane-wave PAW DFT code. That relaxed the cell's atoms again at its volume, to 0.003 eV/Å, and found its force constants by perturbation theory, at 500 eV and Γ. They were interpolated to 4×4×4 wavevectors, with the long-ranged forces of the Born charges. A mode's diffusivity sums its couplings to the others by the heat flux, and we gave that sum's delta function a Gaussian's standard deviation of 1.3 meV, which is four spacings of the lower half of the modes. The modes have Bose–Einstein statistics, and the structure is frozen at every temperature. Anharmonicity, the long free paths of sound waves, any electrons' heat and a film's interfaces are left out.", "known_error": "It usually reads low, and it failed its check on films. For about 55 bulk oxide glasses at room temperature, it gave a median 0.8 of the measured value, and 0.65 to 1.1 for eight in ten. About a quarter of those were measured as diffusivities, which we multiplied by our own heat capacities. For 19 oxide and nitride films the median was 0.8 too, but that range was 0.5 to 1.6, and it predicted the changes between one laboratory's films no better than assuming none. In–Zn and In–Ga–Zn oxides read 0.45 to 0.75, and no oxide of Hf or Zr could be checked. Other temperatures are nearly unchecked, and the cold values can be much lower still, as Si₃N₄'s was at 100 K.", "cautions": ["Some of these results are doubtful; see the notes after them."], "at_300_k_w_per_m_k": 0.769, "along_x_y_and_z_at_300_k_w_per_m_k": [0.778, 0.7, 0.831], "by_temperature_w_per_m_k": {"100 K": 0.43, "150 K": 0.565, "200 K": 0.656, "250 K": 0.722, "300 K": 0.769, "400 K": 0.832, "500 K": 0.869, "600 K": 0.892}, "notes_on_the_results": {"cautions": ["In this cell, some interpolated modes away from Γ are imaginary, and are left out.", "In this cell, halving or doubling the Gaussian changes the value at 100 K by 10%."]}}, "dielectric_response": {"method": "Perturbation theory in r²SCAN+rVV10 by our DFT code, on a shifted 2×2×2 mesh, with the ions' part from the harmonic modes at Γ. One soft mode can dominate that part in a cell.", "known_error": "These weren't themselves checked against measurements. In 356 oxide cells both constants were a median 2% above those of a method in VASP, whose static constant erred by about 25% against measured oxides. That one was 1.6 to 1.8 times too high for five of nine films with much La or Zr, and only 0.4 to 0.6 of the four highest measured constants, those of Nb₂O₅, SrTa₂O₆, LaLuO₃ and a bismuth borate.", "electronic_dielectric_constant": 2.75, "static_dielectric_constant": 8.14, "mean_born_charges_e": {"Al": 2.66, "B": 2.15, "K": 1.22, "O": -1.86, "Zr": 4.28}}, "run_times": ["r²SCAN+rVV10 relaxation, perturbation theory with a field and Allen–Feldman sums in our DFT code (102 atoms): 448 s on 16 vCPUs (AMD EPYC)."]}